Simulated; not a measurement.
{"formula": "Co4Ni4Ir", "space_group": "C2/m", "property": "relaxed structure and formation energy", "method": {"name": "r²SCAN", "program": "dft", "known_error": "On magnetic metals in our tests, it missed measured formation enthalpies by 0.08 eV per atom and volumes by 2% on average. Its competing phases and elements may have used any of our builds. Put on one zero, their energies agreed within 0.13 meV per atom in nine of ten, but about one magnetic run in fifty ended in another state."}, "notes": ["A learned potential took the relaxation's first steps, and DFT finished it. No distortion of lower symmetry was looked for, except any that an order of spins or orbitals brings, so the crystal may be unstable against one.", "The values with spin–orbit coupling rest on a further run, with no atom moved and the spins started along c. All the others leave it out.", "The hull is built from a list of measured and predicted phases of these elements, in the same method. Most of those were relaxed by a learned potential and then loosely by DFT, which in a few left the potential's cell as it was.", "In our tests the cohesive energies of 22 transition metals missed by 0.4 eV per atom on average, and a compound carries its elements' errors in proportion.", "The states at the Fermi level are averaged over about 0.1 eV.", "A label such as Co1 counts that element's sites, in the structure's order.", "The formation energy is relative to ferromagnetic fcc Co (lower in r²SCAN than its usual form), ferromagnetic fcc Ni and fcc Ir.", "Our list of phases has no other structure of this formula, so none was compared.", "r²SCAN puts the magnetic metals Cr, Fe and Co too low in energy beside many of their compounds, so one that has been made can seem unstable, most of all where that element is among its competing phases. In our tests, the formation energies of CoSb, Co₂P, Zr₂Co, HfCo₂, FeGe, FeSi and Cr₃Si lay about 0.1 to 0.2 eV per atom above measured ones, but those of Pt's alloys with Cr or Fe (CrPt₃, FePt, FePt₃ and Fe₃Pt) lay about as far below.", "The magnetic orders were compared without spin–orbit coupling, which is strong on Ir, and can change which is lowest.", "r²SCAN can give a metal moments that are too large, or that the real one lacks, and can choose the wrong order."], "values": {"formation_energy_eV_per_atom": 0.003, "energy_above_hull_meV_per_atom": 26, "cohesive_energy_eV_per_atom": 4.96, "band_gap_eV": 0.0, "states_at_fermi_level_per_eV_per_atom": 0.94, "unenhanced_sommerfeld_coefficient_mJ_per_K2_per_mol_of_atoms": 2.21, "density_g_per_cm3": 10.99, "volume_Å3_per_atom": 11.13, "magnetic_order": "ferromagnetic", "kind_of_order_is_decided_in_this_method": true, "net_moment_μB_per_formula_unit": 11.12, "formation_energy_with_spin_orbit_eV_per_atom": 0.002, "band_gap_with_spin_orbit_eV": 0.0, "states_at_fermi_level_with_spin_orbit_per_eV_per_atom": 0.93, "dimensions_of_bonding": 3, "is_polar": false, "nearest_neighbours_Å": {"Co–Co": 2.44, "Co–Ni": 2.44, "Ni–Ni": 2.44, "Ni–Ir": 2.51}, "neighbours": {"Co1": "6 Ni at 2.44 to 2.54 Å, 5 Co (1 at 2.44, 2 at 2.48 and 2 at 2.52 Å) and 1 Ir at 2.52 Å [cuboctahedron]", "Co2": "5 Co (1 at 2.44, 2 at 2.46 and 2 at 2.52 Å), 5 Ni (1 at 2.47, 2 at 2.50 and 2 at 2.55 Å) and 2 Ir at 2.55 Å [cuboctahedron]", "Ni1": "5 Ni (2 at 2.47, 1 at 2.51 and 2 at 2.54 Å), 6 Co at 2.47 to 2.50 Å and 1 Ir at 2.51 Å [cuboctahedron]", "Ni2": "5 Ni (1 at 2.44, 2 at 2.47 and 2 at 2.54 Å), 5 Co (1 at 2.44, 2 at 2.54 and 2 at 2.55 Å) and 2 Ir at 2.53 Å [cuboctahedron]", "Ir": "6 Ni (2 at 2.51 and 4 at 2.53 Å) and 6 Co (2 at 2.52 and 4 at 2.55 Å) [cuboctahedron]"}, "shortest_distances_of_other_pairs_Å": {"Ir–Ir": 3.58}, "lowest_mixture_of_other_formulas": [{"formula": "CoNi", "space_group": "Pmma", "share_of_atoms": 0.556, "formation_energy_eV_per_atom": -0.024, "structure_is_from": "our own calculations"}, {"formula": "Co3Ni", "space_group": "P6_3/mmc", "share_of_atoms": 0.222, "formation_energy_eV_per_atom": -0.021, "structure_is_from": "the Materials Project"}, {"formula": "NiIr", "space_group": "I4_1/amd", "share_of_atoms": 0.222, "formation_energy_eV_per_atom": -0.021, "structure_is_from": "Alexandria"}], "energy_above_that_mixture_meV_per_atom": 26}, "structure": {"cell": {"a": 10.675, "b": 3.577, "c": 5.533, "beta": 108.56}, "sites": [["Co", "4i", 0.2249, 0, 0.3357], ["Co", "4i", 0.3294, 0, 0.0019], ["Ni", "4i", 0.1123, 0, 0.6645], ["Ni", "4i", 0.4428, 0, 0.6592], ["Ir", "2a", 0, 0, 0]], "relaxed_in": "r²SCAN", "before_relaxation": {"source": "a calculated one from the Alexandria database", "space_group": "C2/m", "cell": {"a": 10.723, "b": 3.584, "c": 5.625, "beta": 108.4}, "sites": [["Co", "4i", 0.2248, 0, 0.3351], ["Co", "4i", 0.3298, 0, 0.0008], ["Ni", "4i", 0.1141, 0, 0.6664], ["Ni", "4i", 0.4421, 0, 0.6606], ["Ir", "2a", 0, 0, 0]]}}, "run_times": {"relaxation_and_ground_state": ["The learned potential PET-OMat, first guess at the structure, which DFT may not use (9 atoms): 8 s on 4 vCPUs (AMD EPYC).", "r²SCAN single point, 2 runs (9 atoms): 12 s (108 k-points, spin-polarised) and 13 s (525 k-points, light settings) on 4 vCPUs (AMD EPYC).", "r²SCAN single point, 49 runs (spin-polarised): from 8 s (9 atoms, 525 k-points, light settings) to 4.1 min (36 atoms, 240 k-points) on 16 vCPUs, summing to 21 min.", "r²SCAN relaxation, 5 runs (spin-polarised): from 28 s (18 atoms, 225 k-points, 6 steps) to 95 s (36 atoms, 112 k-points, 6 steps) on 16 vCPUs, summing to 4.2 min.", "r²SCAN single point with band energies, 2 runs (9 atoms, 972 k-points, spin-polarised): 26 s (bands at 287 k-points) and 31 s (bands at 288 k-points) on 16 vCPUs (AMD EPYC).", "r²SCAN single point with density of states (9 atoms, 225 k-points, 1,800-point k-mesh for the density of states, spin-polarised): 19 s on 16 vCPUs (AMD EPYC).", "r²SCAN+SOC single point with density of states (9 atoms, 225 k-points, 1,800-point k-mesh for the density of states): 49 s on 16 vCPUs (AMD EPYC).", "Together these used 7.2 vCPU-hours."]}}